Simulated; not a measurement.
{"formula": "Ga3AsSe3", "space_group": "Cm", "property": "Seebeck coefficient against doping and temperature", "of": {"carriers": "holes"}, "method": {"name": "Boltzmann equation at a constant relaxation time, on HSE06's bands with spin–orbit coupling, as our own script fitted them to its levels and r²SCAN's", "program": "The DFT code and BoltzTraP2 26.3.1", "known_error": "In our tests on 16 doped crystals with gaps under 1 eV in r²SCAN, it missed 66 measured coefficients by 20 μV/K in the median, and nine in ten by under 70."}, "notes": ["BoltzTraP2 interpolated the bands from 381 k-points that symmetry leaves distinct, and misses further points near the edges by about 1 meV.", "Each mass is that of one parabolic band with as many holes and the same conductivity or Seebeck coefficient.", "While one sign of carrier conducts, the coefficient depends on how the relaxation time changes with energy, and not on its length. The second set of values has scattering in proportion to the density of states, which in doped crystals missed measurements by more, nearly always falling short, and sometimes had the wrong sign.", "The highest power factor is sought among the dopings of 10¹⁷ to 10²¹ per cm³ that give the coefficient the carriers' own sign, and leave the Fermi level within 0.5 eV of the gap.", "Doping only moves the Fermi level in the static crystal's bands, which is crude at 10²¹ per cm³. Phonon drag and polarons are left out, and whether the crystal can be so doped or so heated isn't calculated."], "caution": "Some of these results are doubtful; see the notes after them.", "structure": {"cell": {"a": 12.975, "b": 3.88, "c": 6.787, "beta": 99.2}, "sites": [["Ga", "2a", 0, 0, 0], ["Ga", "2a", 0.2313, 0, 0.7664], ["Ga", "2a", 0.4937, 0, 0.5056], ["As", "2a", 0.4231, 0, 0.8157], ["Se", "2a", 0.1821, 0, 0.0816], ["Se", "2a", 0.6821, 0, 0.5427], ["Se", "2a", 0.9213, 0, 0.3095]], "relaxed_in": "r²SCAN+rVV10", "starting_structure": "a calculated one, made by putting other elements into a structure from the Materials Project or the Crystallography Open Database and relaxing it with the learned potential PET-OMat"}, "values": {"net_doping_per_cm3": [1e+18, 1e+19, 1e+20, 1e+21], "seebeck_coefficient_microvolt_per_K": {"300 K": [587, 389, 194, 33], "600 K": [649, 450, 252, 63], "900 K": [678, 481, 283, 86]}, "seebeck_coefficient_with_scattering_by_density_of_states_microvolt_per_K": {"300 K": [555, 358, 173, 30], "600 K": [633, 435, 239, 59], "900 K": [628, 471, 274, 84]}, "seebeck_coefficient_by_axis_microvolt_per_K": {"best conducting": {"300 K": [588, 390, 195, 35], "600 K": [651, 452, 254, 66], "900 K": [682, 484, 286, 90]}, "second": {"300 K": [573, 375, 182, 20], "600 K": [634, 435, 238, 37], "900 K": [653, 462, 263, 52]}, "third": {"300 K": [592, 394, 196, 15], "600 K": [637, 438, 237, 29], "900 K": [649, 456, 256, 42]}}, "conductivity_over_relaxation_time_1e18_per_ohm_m_s": {"300 K": [0.039, 0.39, 3.9, 31], "600 K": [0.036, 0.36, 3.5, 29], "900 K": [0.033, 0.33, 3.2, 27]}, "conductivity_over_relaxation_time_by_axis_1e18_per_ohm_m_s": {"best conducting": {"300 K": [0.1, 1.0, 10, 83], "600 K": [0.094, 0.94, 9.3, 79], "900 K": [0.087, 0.87, 8.6, 74]}, "second": {"300 K": [0.0095, 0.095, 0.91, 6.1], "600 K": [0.0078, 0.078, 0.76, 5.3], "900 K": [0.0066, 0.066, 0.64, 4.5]}, "third": {"300 K": [0.0066, 0.066, 0.66, 4.2], "600 K": [0.006, 0.059, 0.58, 3.7], "900 K": [0.005, 0.05, 0.48, 3.1]}}, "undoped_seebeck_coefficient_microvolt_per_K": {"900 K": -479}, "undoped_seebeck_coefficient_with_scattering_by_density_of_states_microvolt_per_K": {"900 K": -696}, "undoped_seebeck_coefficient_by_axis_microvolt_per_K": {"best conducting": {"900 K": -234}, "second": {"900 K": -745}, "third": {"900 K": -686}}, "undoped_conductivity_over_relaxation_time_1e18_per_ohm_m_s": {"900 K": 0.0024}, "undoped_conductivity_over_relaxation_time_by_axis_1e18_per_ohm_m_s": {"best conducting": {"900 K": 0.0036}, "second": {"900 K": 0.0024}, "third": {"900 K": 0.0012}}, "undoped_carriers_of_each_sign_per_cm3": {"900 K": 1.3e+16}, "fermi_level_below_the_valence_band_top_eV": {"300 K": [-0.12, -0.05, 0.01, 0.18], "600 K": [-0.28, -0.16, -0.03, 0.18], "900 K": [-0.46, -0.28, -0.09, 0.17]}, "conductivity_mass_in_electron_masses": {"300 K": [0.72, 0.72, 0.73, 0.91], "600 K": [0.78, 0.78, 0.8, 0.97], "900 K": [0.86, 0.86, 0.87, 1.0]}, "seebeck_mass_in_electron_masses": {"300 K": [2.1, 2.1, 2.0, 1.1], "600 K": [1.7, 1.7, 1.6, 1.1], "900 K": [1.4, 1.4, 1.4, 1.0]}, "highest_power_factor_over_relaxation_time_1e10_W_per_m_K2_s": {"300 K": 15, "600 K": 26, "900 K": 33}, "doping_at_that_power_factor_per_cm3": {"300 K": 1e+20, "600 K": 2e+20, "900 K": 3e+20}, "seebeck_coefficient_at_that_power_factor_microvolt_per_K": {"300 K": 166, "600 K": 177, "900 K": 183}, "gap_of_these_bands_eV": 1.31}, "ground_state": {"method": "r²SCAN+rVV10", "program": "dft", "energy_above_hull_meV_per_atom": 10, "magnetic_order": "none"}, "notes_on_the_results": {"notes": ["The bands are r²SCAN's, corrected by a fit to HSE06's own levels at 42 k-points. Near the edges the fit misses a point that is left out of it by about 3 meV, on average.", "The bands have a gap of 1.31 eV, against a gap of 0.82 eV in r²SCAN with spin–orbit coupling.", "Within 0.3 eV of their top, the valence bands have maxima at the zone-boundary point k = (1, 0, 0) (one valley). Here k is in the reciprocal axes of the conventional cell. Valleys with a barrier of under 15 meV between them count as one.", "At 900 K and light doping, the undoped crystal's own electrons and holes shrink the second set's values, which then hang on the gap.", "The undoped values hang on the gap, and the coefficient above all on the assumption that electrons and holes have the same relaxation time. At 900 K they hold only for a perfect crystal, since a real one's defects can outnumber so few carriers. At 300 and 600 K the gap is too wide for the sums to give them.", "The values without an axis are for grains of all orientations side by side. In so low a symmetry the axes are the conductivity's principal ones, which are found anew at each doping and temperature. It can conduct under 5% as well along the third as it does at best, so the coefficient there is of little use, and a few carriers of the other sign can set it.", "The remaining notes are on the crystal's structure and ground state.", "At its size, the gap in r²SCAN+rVV10 is typically 20 to 40% too narrow, by our tests, and can be under half the real one."]}, "run_times": {"this_property": ["r²SCAN single point, 2 runs (7 atoms): 8 s (60 k-points) and 22 s (240 k-points) on 4 vCPUs (AMD EPYC).", "r²SCAN single point with band energies (7 atoms, 128 k-points, bands at 226 k-points): 17 s on 16 vCPUs (AMD EPYC).", "r²SCAN single point with band energies, 2 runs (7 atoms, 128 k-points): 19 s (bands at 21 k-points) and 20 s (bands at 10 k-points) on 4 vCPUs (AMD EPYC).", "r²SCAN+SOC single point with band energies, 7 runs (7 atoms, 120 k-points): from 10 s (bands at 8 k-points) to 30 s (bands at 100 k-points) on 16 vCPUs (AMD EPYC), summing to 2.5 min.", "Gaussian-process model of a hybrid's correction to the bands, 3 runs: 1 to 2 s each on 4 vCPUs (Intel Xeon), summing to 5 s.", "HSE06+SOC single point with band energies, 2 runs (7 atoms, 30 k-points, light settings): 88 s (bands at 12 k-points) and 1.9 min (bands at 18 k-points) on 16 vCPUs (AMD EPYC).", "BoltzTraP2, band interpolation and Boltzmann transport (7 atoms, 12 bands, 381 irreducible k-points): 26 s on 4 vCPUs (Intel Xeon).", "BoltzTraP2, band interpolation and search for valleys (7 atoms, 12 bands, 381 irreducible k-points): 18 s on 4 vCPUs (Intel Xeon).", "Together these used 1.8 vCPU-hours."]}}